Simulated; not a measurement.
{"formula": "Na2Si2O5", "space_group": "P2_1/c", "property": "surface energy and band edges", "of": {"face": "(1 0 -2)", "termination": "O, with O at 0.27 Å and Si at 0.37 Å beneath it as cut"}, "method": {"name": "r²SCAN on a slab, with HSE06 for the band edges that are marked so", "program": "dft", "known_error": "In our tests on ten faces, ionisation energies were on average 0.4 eV off in HSE06 and 0.8 in r²SCAN, and up to 1.1 and 1.7 too low (MgO), and seven faces' affinities 0.3 and 0.4 eV off on average, and up to 0.9 and 1.2; the surface energy is untested."}, "notes": ["The cut parts groups that share a corner in the crystal, and leaves the bridging O on only one of them. Such a face may bond again in a way that wasn't found, and lie much lower.", "The band edges are the crystal's own, and leave out the face's states in the gap.", "The cut breaks 9.3 Na–O (2.40 to 2.47 Å) and 4.6 Si–O (1.64 Å) bonds per nm², for the two new faces together.", "The slab is bare and stoichiometric. A learned potential (PET-OMat) chose its cut and starting positions, from which r²SCAN relaxed it, with its middle held. A reconstruction may have been missed.", "The remaining notes are on the crystal's structure and ground state.", "The gap in r²SCAN is typically 20 to 30% too narrow, by our tests."], "values": {"surface_energy_J_per_m2": 1.26, "ionisation_energy_eV": 7.58, "electron_affinity_eV": 2.32, "ionisation_energy_hse06_eV": 8.42, "electron_affinity_hse06_eV": 2.04, "gap_at_face_eV": 4.47, "filled_surface_states_above_valence_top_eV": 0.54, "empty_surface_states_below_conduction_bottom_eV": 0.25, "tensile_surface_stress_averaged_over_directions_N_per_m": 0.2, "outer_atoms_move_out_from_slab_middle_A": {"O": -0.1}}, "structure": {"cell": {"a": 8.109, "b": 4.835, "c": 12.255, "beta": 104.01}, "sites": [["Na", "4e", 0.1204, 0.2467, 0.0565], ["Na", "4e", 0.363, 0.7246, 0.5275], ["Si", "4e", 0.0975, 0.7031, 0.2232], ["Si", "4e", 0.4728, 0.6817, 0.8183], ["O", "4e", 0.0485, 0.1252, 0.7326], ["O", "4e", 0.1103, 0.7323, 0.5986], ["O", "4e", 0.2743, 0.7457, 0.8202], ["O", "4e", 0.4055, 0.244, 0.5629], ["O", "4e", 0.4837, 0.1469, 0.2865]], "relaxed_in": "r²SCAN", "starting_structure": "a measured one from the Crystallography Open Database", "slab": {"atoms": 108, "thickness_A": 16.2, "surface_cell": {"a": 4.83, "b": 17.81, "gamma": 90.0}}}, "ground_state": {"method": "r²SCAN", "program": "dft", "energy_above_hull_meV_per_atom": 0, "magnetic_order": "none"}, "notes_on_the_results": {"notes": ["Another cut of this face gives 1.33 J/m²."]}, "run_times": {"this_property": ["The learned potential PET-OMat, first guess at the structure, which DFT may not use (36 atoms): 11 s on 4 vCPUs (AMD EPYC).", "The learned potential PET-OMat, screening and relaxations of candidate slabs, 4 runs: from 3.4 min (at most 128 atoms, 1 face) to 15 min (at most 128 atoms, 12 faces) on 16 vCPUs (AMD EPYC), summing to 32 min.", "r²SCAN relaxation in a fixed cell, 8 runs (cell with vacuum): from 18 s (36 atoms, 8 k-points, 5 steps) to 2.5 min (180 atoms, 4 k-points, 7 steps) on 16 vCPUs (AMD EPYC), summing to 6.3 min.", "r²SCAN single point, 14 runs: from 7 s (36 atoms, 45 k-points) to 97 s (180 atoms, 6 k-points, cell with vacuum) on 16 vCPUs (AMD EPYC), summing to 6.2 min.", "r²SCAN single point (36 atoms, 6 k-points, cell with vacuum): 13 s on 4 vCPUs (AMD EPYC).", "r²SCAN single point with band energies, 4 runs (cell with vacuum): from 46 s (72 atoms, 15 k-points, bands at 29 k-points) to 2.9 min (180 atoms, 6 k-points, bands at 14 k-points) on 16 vCPUs (AMD EPYC), summing to 7.8 min.", "r²SCAN single point with band energies, 2 runs (36 atoms, bands at 1 k-point): 9 s (12 k-points) and 10 s (18 k-points) on 4 vCPUs (AMD EPYC).", "HSE06 single point with band energies (36 atoms, 12 k-points, bands at 2 k-points): 19 s on 16 vCPUs (AMD EPYC).", "HSE06 single point, 4 runs (cell with vacuum): from 38 s (36 atoms, 6 k-points) to 94 s (108 atoms, 2 k-points) on 16 vCPUs (AMD EPYC), summing to 4.5 min.", "Together these used 15 vCPU-hours.", "These runs were for 4 cuts of its faces together."]}}